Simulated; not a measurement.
{"formula": "Sr2PaO4", "space_group": "Pbam", "property": "relaxed structure and formation energy", "method": {"name": "r²SCAN", "program": "dft", "known_error": "On compounds of Pa to Cm in our tests, with or without rVV10, it missed over 50 measured formation enthalpies by 0.07 to 0.08 eV per atom and 147 volumes by 2.2% on average. Its competing phases and elements may have used any of our builds. Put on one zero, their energies agreed within 0.13 meV per atom in nine of ten, but about one magnetic run in fifty ended in another state."}, "notes": ["The values with spin–orbit coupling rest on a further run, with no atom moved and the spins started along c. All the others leave it out. With Pa to Cm we haven't tested the coupling's effect on the formation energy against measurement, and it can differ much between functionals and between programs.", "The hull is built from a list of measured and predicted phases of these elements, in the same method. Most of those were relaxed by a learned potential and then loosely by DFT, which in a few left the potential's cell as it was.", "In our tests the cohesive energies of Th to Cm missed by up to 1 eV per atom.", "A label such as O1 counts that element's sites, in the structure's order.", "The formation energy is relative to fcc Sr (ferromagnetic in r²SCAN, unlike the real metal; the moments lower that metal by about 8 meV per Sr atom), tetragonal Pa and O₂ molecules.", "Our list of phases has no other structure of this formula, so none was compared.", "Few compounds of Pa have been made, so a missing competing phase is likelier than usual.", "A partly filled 5f shell has several states in r²SCAN, and a calculation can end in one that is up to 0.1 eV per atom above the lowest, with another gap and another ranking of the magnetic orders.", "The moments on protactinium are the spins alone, without the orbital moment, which opposes the spin and is usually as large or larger. The real moments on protactinium, and their order, may be quite different, or they may vanish.", "Protactinium has no stable isotope, so this crystal is radioactive.", "Its gap is called direct or indirect in the zone of the magnetic cell, which is twice as large as the crystal's primitive cell and folds its bands. r²SCAN puts the filled 5f levels of protactinium too high and the empty ones too low, so the real gap may be much wider than r²SCAN's, as it was by 1.5 to 2 eV in our tests of three dioxides.", "Its two gaps alone don't show whether spin–orbit coupling has inverted the bands.", "r²SCAN can choose the wrong magnetic order, or give one to a crystal that really has none."], "structure": {"cell": {"a": 6.142, "b": 10.38, "c": 3.637}, "sites": [["Sr", "4g", 0.0619, 0.3205, 0], ["Pa", "2b", 0, 0, 0.5], ["O", "4g", 0.2206, 0.0478, 0], ["O", "4h", 0.145, 0.8059, 0.5]], "relaxed_in": "r²SCAN", "before_relaxation": {"source": "a calculated one from the Alexandria database", "space_group": "Pbam", "cell": {"a": 6.244, "b": 10.323, "c": 3.661}, "sites": [["Sr", "4g", 0.056, 0.3234, 0], ["Pa", "2b", 0, 0, 0.5], ["O", "4g", 0.1993, 0.0592, 0], ["O", "4h", 0.1471, 0.8102, 0.5]]}}, "values": {"formation_energy_eV_per_atom": -3.388, "energy_above_hull_meV_per_atom": 0, "cohesive_energy_eV_per_atom": 6.44, "band_gap_eV": 0.17, "gap_is_direct": true, "least_direct_gap_eV": 0.17, "density_g_per_cm3": 6.74, "volume_Å3_per_atom": 16.56, "magnetic_order": "antiferromagnetic", "kind_of_order_is_decided_in_this_method": true, "net_moment_μB_per_formula_unit": 0.0, "formation_energy_with_spin_orbit_eV_per_atom": -3.391, "band_gap_with_spin_orbit_eV": 0.08, "dimensions_of_bonding": 3, "is_polar": false, "nearest_neighbours_Å": {"Pa–O": 2.2, "Sr–O": 2.5}, "neighbours": {"Sr": "7 O at 2.50 to 2.99 Å", "Pa": "6 O (2 at 2.20 and 4 at 2.32 Å) [PaO₆ octahedron, angles 77 to 103°]", "O1": "2 Pa at 2.32 Å and 3 Sr (1 at 2.50, 1 at 2.71 and 1 at 2.99 Å)", "O2": "1 Pa at 2.20 Å and 4 Sr (2 at 2.56 and 2 at 2.58 Å)"}, "shortest_distances_of_other_pairs_Å": {"Sr–Sr": 3.4, "Pa–Pa": 3.64, "Sr–Pa": 3.74}, "lowest_mixture_of_other_formulas": [{"formula": "Sr5Pa3O12", "space_group": "P-62m", "share_of_atoms": 0.816, "formation_energy_eV_per_atom": -3.545, "structure_is_by_analogy": true}, {"formula": "SrO", "space_group": "Fm-3m", "share_of_atoms": 0.163, "formation_energy_eV_per_atom": -2.976, "structure_is_from": "the Materials Project"}, {"formula": "Pa", "share_of_atoms": 0.02}], "energy_above_that_mixture_meV_per_atom": -8}, "notes_on_the_results": {"notes": ["DFT reaches this structure both by itself and after a learned potential has taken the relaxation's first steps. No distortion of lower symmetry was looked for, except any that an order of spins or orbitals brings, so the crystal may be unstable against one.", "Through its 7 O, Sr shares faces with 2 Sr, edges with 3 Sr and 4 Pa, and corners with 6 Sr and 2 Pa. Through its 6 O, Pa shares edges with 8 Sr and 2 Pa, and corners with 4 Sr.", "The relaxed crystal is itself among the listed phases, one from Alexandria."]}, "run_times": {"relaxation_and_ground_state": ["The learned potential PET-MAD, first guess at the structure, which DFT may not use (14 atoms): 14 s on 4 vCPUs (AMD EPYC).", "r²SCAN single point, 3 runs (14 atoms, spin-polarised): from 16 s (40 k-points) to 1.7 min (392 k-points) on 4 vCPUs (Intel Xeon 6975P-C), summing to 2.3 min.", "r²SCAN single point, 2 runs (spin-polarised): 42 s (28 atoms, 192 k-points) and 66 s (14 atoms, 384 k-points) on 16 vCPUs.", "r²SCAN relaxation, 2 runs (spin-polarised): 67 s (14 atoms, 162 k-points, 8 steps) and 2.0 min (28 atoms, 90 k-points, 4 steps) on 16 vCPUs.", "r²SCAN relaxation (14 atoms, 60 k-points, spin-polarised, 10 steps): 2.9 min on 4 vCPUs (Intel Xeon 6975P-C).", "r²SCAN single point, 5 runs (14 atoms, light settings): from 15 s (112 k-points) to 53 s (120 k-points, spin-polarised) on 4 vCPUs (Intel Xeon), summing to 2.5 min.", "r²SCAN single point, 8 runs (spin-polarised): from 9 s (14 atoms, 112 k-points, light settings) to 77 s (28 atoms, 192 k-points) on 16 vCPUs, summing to 2.9 min.", "r²SCAN single point with band energies, 3 runs (28 atoms, spin-polarised): from 16 s (24 k-points, bands at 13 k-points) to 71 s (192 k-points, bands at 71 k-points) on 16 vCPUs (AMD EPYC), summing to 2.6 min.", "r²SCAN+SOC single point with band energies, 2 runs (28 atoms, 24 k-points): 38 s (bands at 13 k-points) and 60 s (with a search for the band edges over many further k-points) on 16 vCPUs (AMD EPYC).", "Together these used 3.7 vCPU-hours."]}}